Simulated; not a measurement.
{"formula": "TlAgIn2Cl8", "space_group": "R-3", "property": "effective masses", "method": {"name": "r²SCAN+rVV10 without spin–orbit coupling or phonons, as the bare bands' conductivity masses, averaged over each edge's carriers at 300 K", "program": "The DFT code and BoltzTraP2 26.3.1", "known_error": "We have no test on bands as narrow as its holes', whose masses depend strongly on the functional, and whose real carriers often hop as small polarons, while in our tests the electrons' masses of 12 semiconductors were 8% off HSE06's."}, "notes": ["A carrier's mass is the harmonic mean over directions.", "The distance to the next band is the least at one k-point, among the states within 0.1 eV of the edge.", "Spin–orbit coupling on its heavy atoms can change the masses markedly.", "Coordinates of k are in the reciprocal axes of the conventional cell.", "The remaining notes are on the crystal's structure and ground state.", "r²SCAN+rVV10 puts Cu's and Ag's filled d levels too high, so such a compound's gap is typically 1 to 2 eV too narrow, and can close."], "values": {"electron_mass_mₑ": 0.82, "electron_masses_by_direction_mₑ": {"in the ab plane": 0.59, "along c": 3.7}, "electron_density_of_states_mass_mₑ": 1.1, "effective_density_of_conduction_states_at_300_K_per_cm3": 2.7e+19, "conduction_bottom_at": "Γ", "distance_to_the_next_conduction_band_eV": 0.47, "hole_mass_mₑ": 12, "hole_masses_by_direction_mₑ": {"in the ab plane": 9.5, "along c": 29}, "hole_density_of_states_mass_mₑ": 21, "effective_density_of_valence_states_at_300_K_per_cm3": 2.4e+21, "valence_top_at": "zone-boundary point k = (0, 0.5, 1)", "distance_to_the_next_valence_band_eV": 0.0}, "structure": {"cell": {"a": 6.502, "c": 26.784}, "sites": [["Tl", "3a", 0, 0, 0], ["Ag", "3b", 0, 0, 0.5], ["In", "6c", 0, 0, 0.2488], ["Cl", "6c", 0, 0, 0.3374], ["Cl", "18f", 0.0043, 0.3072, 0.109]], "relaxed_in": "r²SCAN+rVV10", "starting_structure": "a calculated one from the Alexandria database"}, "ground_state": {"method": "r²SCAN+rVV10", "program": "dft", "energy_above_hull_meV_per_atom": 64, "magnetic_order": "none"}, "notes_on_the_results": {"notes": ["The valence band comes within 0.02 eV of its top at Γ too."]}, "run_times": {"this_property": ["r²SCAN+rVV10 single point with band energies, 5 runs (12 atoms, 32 k-points): from 8 s (bands at 35 k-points) to 30 s (bands at 320 k-points) on 16 vCPUs (Intel Xeon), summing to 78 s.", "BoltzTraP2, band interpolation and Boltzmann transport (12 atoms, 3 bands, 470 irreducible k-points): 3 s on 4 vCPUs (AMD EPYC).", "Together these used 21 vCPU-minutes."]}}